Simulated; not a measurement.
{"formula": "Tb3Cu3Sb4", "space_group": "I-43d", "property": "surface energy and band edges", "of": {"face": "(2 1 1)", "terminations": ["Sb, with Tb at 0.13 Å beneath it as cut", "Tb, with Sb at 0.49 Å beneath it as cut"]}, "method": {"name": "r²SCAN on a slab", "program": "our DFT code"}, "notes": ["The cut breaks 17.9 Tb–Sb (3.26 to 3.36 Å) and 5.4 Cu–Sb (2.65 Å) bonds per nm², besides 7.1 Tb–Cu (2.93 Å) contacts, for the two new faces together.", "The slab's two sides differ, so its energy and stress are their means, and any pair of numbers is in the order of the terminations.", "The slab is bare and stoichiometric. A learned potential (PET-OMat) chose its cut.", "The values leave out spin–orbit coupling.", "The remaining notes are on the crystal's structure and ground state.", "Tb is calculated as trivalent, with its 4f electrons held in the core, so their moment and levels are left out. Its PAW file is pslibrary's, regenerated with an added f projector that was set by agreement with VASP.", "With spin–orbit coupling a gap in r²SCAN is usually too narrow, so it needn't be nearer the real one than the gap without.", "The ground state's values with spin–orbit coupling are our DFT code's without it, plus the changes that VASP finds in r²SCAN, since our DFT code can't add it with our PAW files that hold 4f electrons in the core."], "caution": "Some of these results are doubtful; see the notes after them.", "values": {"mean_surface_energy_J_per_m2": null, "ionisation_energy_eV": null, "electron_affinity_eV": null}, "structure": {"cell": {"a": 9.564}, "sites": [["Tb", "12a", 0.375, 0, 0.25], ["Cu", "12b", 0.875, 0, 0.25], ["Sb", "16c", 0.0787, 0.0787, 0.0787]], "relaxed_in": "r²SCAN", "starting_structure": "a calculated one from the Materials Project", "slab": {"atoms": 100, "thickness_A": 19.5, "surface_cell": {"a": 8.28, "b": 13.53, "gamma": 90.0}}}, "ground_state": {"method": "r²SCAN", "program": "our DFT code", "energy_above_hull_meV_per_atom": 0, "magnetic_order_without_4f_moments": "none"}, "notes_on_the_results": {"notes": ["As cut, the slab has an electric field inside, from a polar cut or from charge that passes between its sides, and it wasn't relaxed. Another termination of this face needn't have one. Such a field tilts a slab's levels, and makes its energy depend on its thickness. So its figures are unreliable, and none is given as a value.", "The remaining notes are on the crystal's structure and ground state.", "The ground state's band edges weren't searched for again with spin–orbit coupling, so its gap with that may be too wide.", "Without spin–orbit coupling, a narrow gap in r²SCAN of a compound of Sb, Te, Hg or Tl can be too wide as well as too narrow."], "on_the_method": {"known_error": "None applies, since it gives no value."}}, "run_times": {"this_property": ["The learned potential PET-OMat, first guess at the structure, which DFT may not use (20 atoms): 7 s on 4 vCPUs (Intel Xeon).", "The learned potential PET-OMat, screening and relaxations of candidate slabs, 3 runs (at most 128 atoms): from 71 s (1 face) to 2.9 min (7 faces) on 16 vCPUs (Intel Xeon), summing to 5.4 min.", "Our DFT code, r²SCAN single point, 28 runs: from 30 s (60 atoms, 9 k-points, cell with vacuum) to 20 min (100 atoms, 28 k-points, cell with vacuum) on 16 vCPUs, summing to 2.5 h.", "Our DFT code, r²SCAN single point, 4 runs: from 38 s (40 atoms, 4 k-points, cell with vacuum) to 1.9 min (20 atoms, 108 k-points) on 4 vCPUs (AMD EPYC), summing to 5.4 min.", "Our DFT code, r²SCAN relaxation in a fixed cell, 13 runs (cell with vacuum): from 28 s (40 atoms, 9 k-points, 5 steps) to 12 min (100 atoms, 15 k-points, 7 steps) on 16 vCPUs, summing to 50 min.", "Our DFT code, HSE06 single point with band energies (20 atoms, 32 k-points, bands at 1 k-point): 3.0 min on 16 vCPUs (AMD EPYC).", "Our DFT code, r²SCAN single point with band energies, 2 runs (20 atoms, bands at 1 k-point): 20 s (32 k-points) and 28 s (4×4×4 k-mesh) on 4 vCPUs (AMD EPYC).", "Our DFT code, r²SCAN single point with band energies, 4 runs (cell with vacuum): from 3.3 min (60 atoms, 16 k-points, bands at 20 k-points) to 19 min (100 atoms, 36 k-points, bands at 12 k-points) on 16 vCPUs, summing to 37 min.", "Our DFT code, HSE06 single point, 3 runs (cell with vacuum): from 99 min (60 atoms, 6 k-points) to 4.3 h (60 atoms, 9 k-points) on 32 vCPUs (Intel Xeon), summing to 8.5 h.", "Our DFT code, HSE06 single point (40 atoms, 4 k-points, cell with vacuum): 42 min on 16 vCPUs (AMD EPYC).", "Our DFT code, HSE06 single point, unfinished (60 atoms, 9 k-points, cell with vacuum): 5.0 h on 32 vCPUs (Intel Xeon).", "Together these used 510 vCPU-hours.", "These runs were for 8 cuts of its faces together."]}}